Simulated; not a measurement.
{"formula": "K2CuNbS4", "space_group": "Fddd", "property": "relaxed structure and ground state", "method": {"name": "AM05", "program": "VASP 6.6.1", "in_general": "The crystal is relaxed with density functional theory in VASP, a plane-wave PAW code, using AM05, a GGA functional, with spin. DFT starts from a learned potential's guess (PET-MAD or PET-OMat) where that lies near the starting structure, and from the starting structure too where the guess goes far. A few collinear magnetic orders are tried wherever a moment survives, and the relaxation keeps the starting symmetry unless such an order lowers it. All this is at 0 K, for perfectly ordered crystals, without zero-point energy, spin–orbit coupling, a Hubbard U or long-range dispersion forces. VASP gives the energies, forces and stresses, and our own optimiser moves the atoms and the cell, with the stress corrected for the finite cutoff."}, "structure": {"origin_choice": 2, "cell": {"a": 5.509, "b": 13.274, "c": 23.41}, "sites": [["K", "16g", 0.125, 0.125, 0.4467], ["Cu", "8a", 0.125, 0.125, 0.125], ["Nb", "8b", 0.125, 0.125, 0.625], ["S", "32h", 0.1209, 0.276, 0.9298]], "relaxed_in": "AM05", "starting_structure": "a measured one from the Crystallography Open Database", "before_relaxation": {"space_group": "Fddd", "origin_choice": 2, "cell": {"a": 5.585, "b": 13.132, "c": 23.126}, "sites": [["K", "16g", 0.125, 0.125, 0.4465], ["Cu", "8a", 0.125, 0.125, 0.125], ["Nb", "8b", 0.125, 0.125, 0.625], ["S", "32h", 0.1139, 0.274, 0.931]]}}, "values": {"volume_Å3_per_atom": 26.75, "density_g_per_cm3": 2.82, "band_gap_eV": 1.99, "least_direct_gap_eV": 2.23, "magnetic_order": "none"}, "measured": ["Measured at an unlisted temperature: a = 5.585 Å, b = 13.132 Å and c = 23.126 Å (Zeitschrift für Kristallographie 211, 931, 1996; COD 8103944). The relaxed volume is 0.9% larger. In the measured cell, the relaxed fractional coordinates put every atom within 0.06 Å of its measured place."], "notes_on_the_results": {"notes": ["Relaxed K₂CuNbS₄: space group Fddd, 16 atoms in the primitive cell, 26.75 Å³ per atom, 2.82 g/cm³", "Neighbours: K has 8 S (2 at 3.41, 4 at 3.45 and 2 at 3.58 Å). Cu has 4 S at 2.31 Å and 2 Nb at 2.75 Å [CuS₄ tetrahedron, angles 105 to 112°]. Nb has 4 S at 2.28 Å and 2 Cu at 2.75 Å [NbS₄ tetrahedron]. S has 1 Nb at 2.28 Å, 1 Cu at 2.31 Å (Nb–S–Cu 74°) and 4 K (1 at 3.41, 2 at 3.45 and 1 at 3.58 Å). The shortest K–Cu distance is 3.97 Å and K–Nb 3.97 Å.", "Elemental S couldn't be calculated in AM05, so there is no formation energy.", "Magnetism: no moments survive from a start with parallel spins.", "Band gap (AM05): 1.99 eV, indirect, from a point near k = (0.5, 0, 0.5) to the zone-boundary point k = (0, 0, 1). The least direct gap is 2.23 eV, at a point near k = (0.44, 0, 0). Here k is in the reciprocal axes of the conventional cell."]}, "run_times": {"this_calculation": ["VASP, AM05 single point, 2 runs (16 atoms): 40 s (15 k-points, spin-polarised, light settings) and 3.7 min (81 k-points) on 32 vCPUs.", "The learned potential PET-OMat, finite-difference Hessian to precondition DFT's relaxation (16 atoms): 11 s on 4 vCPUs (Intel Xeon).", "VASP, AM05 relaxation (16 atoms, 15 k-points, 3 steps): 3.6 min on 32 vCPUs (AMD EPYC).", "VASP, AM05 single point with band energies (16 atoms, 20 k-points, bands at 85 k-points): 5.4 min on 32 vCPUs (AMD EPYC).", "Together these used 7.2 vCPU-hours."]}}